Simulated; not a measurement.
{"title": "Selective deposition: RuCp₂ [bis(cyclopentadienyl)ruthenium] on a layer of the inhibitor hexyne [3-hexyne] on bare Cu(111)", "layer": {"each_molecule_binds_by": "hexyne → C₆H₉* + ½ H₂", "molecules_in_the_full_cell": 4, "molecules_per_nm2": 2.7, "note": "The layer is taken as given here, whether or not it would form and last at a process's temperature."}, "notation": "A star marks what is bound to the surface, and an inhibitor's group is written as its formula in square brackets.", "series": [{"series": "Selective deposition: RuCp₂ [bis(cyclopentadienyl)ruthenium] on a layer of hexyne [3-hexyne] on each surface", "what_changes": "the surface"}, {"series": "Selective deposition: each precursor on a layer of hexyne [3-hexyne] on bare Cu(111)", "what_changes": "the precursor"}, {"series": "Selective deposition: RuCp₂ [bis(cyclopentadienyl)ruthenium] on a layer of each inhibitor on bare Cu(111)", "what_changes": "the inhibitor"}], "method": {"slab": "The slab was cut from the bulk crystal, with 4 atomic layers. The lowest 2 are held at the bulk's places. Its pattern was then repeated in a wider cell. Learned potentials proposed the layer's packing. For this record DFT relaxed all but the 54 held atoms of the slab's 168 (Cu₁₀₈C₂₄H₃₆), in a periodic cell of 13.08 by 13.08 Å at 120° (1.48 nm²) that is 27.5 Å high. Those atoms and that height are the full layer's.", "dft": "Plane-wave PAW DFT, with a cutoff of 510 eV (around which the plane waves fade out), a 2×2 mesh of k-points shifted from Γ by 0.5 and 0.5 of a step, Gaussian smearing of 0.2 eV and a dipole correction. Each gas is one molecule in a box, at the same cutoff. Structures were converged on r²SCAN+rVV10's own forces, to 0.05 eV/Å, or at worst 0.1, unless a doubt says otherwise, by our optimiser, in which a learned potential only chooses the next point. Each energy is then a single point with a search for lower electronic states, magnetic ones included. The values in optB88-vdW and rev-vdW-DF2 are such single points on r²SCAN+rVV10's structures, and not those methods' own minima or saddles. The values on a finer k-mesh are single points on the same structures.", "search": "The structures were proposed by the potential PET-MAD (PET-MAD-S 1.6, learned from r²SCAN without spin), with D3(BJ) added. For binding, the whole precursor was dropped on the layer from up to 30 starts, and the lowest were briefly annealed with the layer. A reaction's own start counts as bound too, unless the potential's way in to it has a hump that would hinder it. A lower start behind such a hump is noted, or listed as a reaction if it binds by over 1.8 eV. Each search's energies count from the lowest, in DFT, of a few forms of the layer alone, among them any lower one that it had itself made. These reactions were searched, unless a note says otherwise: the sort that is fastest on the clean face and up to two others, at the roomiest places that the layer leaves, and the likeliest of a few sorts of attack on the inhibitor. For each, the precursor was lowered into the layer from up to 30 starts, held with its bonds half made, and annealed. The lowest structures were climbed to saddles, or scanned along those bonds. Where the top was low, the precursor was also drawn back out by stages, to look for a higher point on its way in. DFT then converged the best path's top and its products, but didn't follow the path between them. A saddle has a negative curvature in DFT along the reacting bonds, and may have soft unstable motions besides. Where none was reached, the top is a structure that springs held, without the springs' energy, which can lie above or below the true saddle. Where the way in has a top too, the values are for the one whose free energy at 500 K is estimated to be higher, and each rate takes whichever is higher by its own method and temperature. A second learned potential also annealed some of the best structures, and its structure is used where DFT found that clearly lower. A lower pose or path, or another reaction altogether, may exist.", "states": "All of these are r²SCAN+rVV10's, unless a key names another method. An atom's number is its place in the cell, and a bonded neighbour is any atom within about 1.3 times the sum of the covalent radii, which at a saddle can be a mere contact. Energies count from the surface before the step, with any arriving gas far away. The dipole is the whole cell's, and is positive where its positive end is on top. The room above a site is the mean distance to the inhibitors' nearest heavy atom from points 1.5, 3 and 4.5 Å above it, each counted up to 6 Å. Positions are those of the precursor and the atoms that hold it, with the vacuum along +z.", "rates": "Rates are by transition-state theory, from each named method's energies on r²SCAN+rVV10's structures, with a value for each temperature. The spread is the range of the methods' logarithms. rev-vdW-DF2 and optB88-vdW are close kin, so their agreement shows little. Gases are ideal, with their translation, rigid rotation, symmetry number and spin. Estimated vibrations come from a rule of ours, which turns a gas's rigid motions into soft vibrations and is fitted to calculated ones, so their prefactors are only typical ones. On 919 calculated states, most of them outside that fit, it misses the free energy's thermal part by 12% on average (about 13-fold in a rate at 280 °C), and by far more with bulky ligands, so it's shifted to match a like calculated state where there is one. For a bulky precursor that is bonded or reacting on an insulator's layer, that shift instead comes from fits of ours to how tightly its structure is held, made on about 4,000 calculated states. With each face left out in turn, they miss those states' thermal part by 5% on average (about threefold in a rate at 250 °C). They're less sure in the most crowded states, and at a top that is no saddle. On a conductor's layer the same fits are used, and are less sure, since they were made on insulators. They're corrected there by half of their mean miss on the clean face, for that precursor or else for others. Every site is taken to cover 0.2 nm², to match the calculated one, to ignore its neighbours and to trap each molecule that strikes it while it's empty. Desorption follows from that by detailed balance. “At once” marks a constant over kT/h, about 10¹³ s⁻¹, where this theory fails and no spread is given. A reaction's rate is how fast an unreacted site is converted for good, if that were its only reaction. A product can fall back until its by-product leaves, or until a further step uses it up, which is assumed to take a second. Only the time that a site spends unreacted is counted, so a rate can exceed that step's. An H atom that splits off an arriving molecule on a metal is assumed not to return. The rate includes the wait for a molecule, so it can't exceed the collisions, and methods that all reach that limit may still differ on the barrier. Tunnelling, other conformers and a weakly bound molecule's free gliding are left out, so the spread isn't the whole error. These are single steps on an ideal face, and not rates of growth."}, "known_errors": ["This method's transition states missed our check against measurements: r²SCAN+rVV10 put 18 of 19, mostly of small molecules on silicon and metals, lower against the gas than experiments do, and was off by 0.38 eV on average (76% of their mean size, or 3.7 decades in a rate at 250 °C), and rev-vdW-DF2 by 0.30 eV (59%). A second check judged r²SCAN+rVV10's mean errors by pass marks that we fixed beforehand. Its measurements are mostly of small molecules, and its desorptions mostly of weakly bound ones, near 200 K. The 55 free-energy barriers to desorption from metals were 22% off, mostly too high, which passes, but is no better than guessing one value for all (rev-vdW-DF2 was 30% off, mostly too low, and misses). Without Au and Ag r²SCAN+rVV10's error is 32%, which would miss. The 31 on bare oxides and graphite were 18% off, which passes (rev-vdW-DF2 was 29% off, and misses). The 20 prefactors of desorption were 1.5 decades off, mostly too high, which only just passes, but is no better than guessing one value for all. The 16 free-energy barriers to a first reaction on metals were 26% off, mostly too low, which misses (rev-vdW-DF2 was 26% off, mostly too low, and misses). The 14 free-energy barriers to a layer's decomposition on metals were 51% off, mostly too high, which misses, and is no better than guessing one value for all (rev-vdW-DF2 was 50% off, and misses). The worst was four times too high, in a perfect layer that left its fragments no free site, and 3 more layers gave no value. The 10 chances that a precursor reacts at a collision were 4.2 decades off, too high in 8, which misses, and is no better than guessing one value for all (rev-vdW-DF2 was 4.0 decades off, too high in 8, and misses). About half of those references are our estimates from the dose that saturates a face, whereas the calculation is for its best site. The 12 chances that H₂ or CH₄ reacts at a collision with a metal were 1.6 decades off, too high in 12, which passes (rev-vdW-DF2 was 1.0 decades off, too high in 10, and passes). The 43 full layers' densities were 27% off, which misses. On metals the outcome was right for 42 of 43 molecules that react on heating, and 18 of 27 that leave whole, which misses. Another 5 of its slowest cases hadn't ended. No rate was checked for a precursor of Mo, Ru or Hf, on a native oxide, or for any precursor on a layer.", "The layer is one packing in a small periodic cell, on an ideal slab, and a missing molecule repeats in every cell. A real layer has a range of gaps, and boundaries and dirt, and can spread aside to make room. A co-reactant can also change it, as by hydrolysing a silane's remaining ligands. So these numbers don't say whether a real film grows. No barrier in a layer has been checked against a measurement.", "Forty cases on layers were searched again, from another seed and with twice the effort. In r²SCAN+rVV10, 76 bound states moved by 0.06 eV on average (5% of the binding), and three were lower by 0.2 to 0.9 eV. 126 reactions' tops moved by 0.15 eV (13% of their mean distance from the gas's level): 12 were lower by 0.2 to 1.3 eV, and 14 higher by 0.2 to 1.0. So the fastest rate at 250 °C moved over a hundredfold on 17 of 75 faces. Both searches share their potentials and their rules for sites, and can miss the same path.", "Outside the rates, energies are electronic ones, extrapolated to no smearing, with no zero-point, thermal or entropy terms and no spin–orbit coupling. They hold for this slab and coverage, and the slab's size wasn't varied for this case.", "These are calculated steps on ideal slabs, and no forecast of whether or where a film grows, even where the methods agree. A rule that we built on such steps called 22 of 50 published cases of selective deposition rightly (44%), where always saying “no selectivity” gets 25."], "on_the_full_layer": {"the_layer_alone": {"room_above_the_roomiest_site_Å": 2.8, "work_function_eV": 3.19, "dipole_e_Å": 1.44}, "binding": {"value": {"quantity": "adsorption energy of the whole precursor, which is negative where it binds", "eV": {"r²SCAN+rVV10": -0.6, "optB88-vdW": -0.7, "rev-vdW-DF2": -0.51, "r²SCAN+rVV10 on a finer k-mesh": -0.61}, "agreement": "The slab's 3 methods with dispersion agree on the sign, and span 0.19 eV, or 32% of r²SCAN+rVV10's value."}, "held_by": "no bond or hydrogen bond, going by distances", "shortest_distances_Å": {"its Ru to an inhibitor's H": 2.94}, "height_of_its_Ru_above_the_undisturbed_layer's_highest_heavy_atom_Å": 2.3, "bader_charge_of_the_bound_molecule_e": 0.02}, "reactions": [{"sort": "scission of one of its C–H bonds", "equation": "RuCp₂ → C₁₀H₉Ru* + H*, by C–H scission", "outcome": "DFT converged a saddle.", "doubts": ["Some of these results are doubtful; see the notes after them."], "values": [{"quantity": "energy of the saddle, from the layer and the gas apart", "eV": {"r²SCAN+rVV10": 1.31, "optB88-vdW": 1.44, "rev-vdW-DF2": 1.59, "r²SCAN+rVV10 on a finer k-mesh": 1.36}, "agreement": "The slab's 3 methods with dispersion agree on the sign, and span 0.28 eV, or 21% of r²SCAN+rVV10's value."}, {"quantity": "barrier, from the bound precursor to the saddle", "eV": {"r²SCAN+rVV10": 1.92, "optB88-vdW": 2.14, "rev-vdW-DF2": 2.1, "r²SCAN+rVV10 on a finer k-mesh": 1.97}, "agreement": "The slab's 3 methods with dispersion span 0.22 eV, or 11% of r²SCAN+rVV10's value."}, {"quantity": "that top less the same reaction's on the clean face, each from its own reactants apart, in its own cell and at its own best site, which needn't be the same one", "eV": {"r²SCAN+rVV10": 1.09, "optB88-vdW": 1.04, "rev-vdW-DF2": 1.13}, "agreement": "The slab's 3 methods with dispersion agree on the sign, and span 0.09 eV, or 8% of r²SCAN+rVV10's value."}, {"quantity": "reaction energy with all the products on the surface, from the layer and the gas apart", "eV": {"r²SCAN+rVV10": 0.35, "optB88-vdW": 0.6, "rev-vdW-DF2": 0.77, "r²SCAN+rVV10 on a finer k-mesh": 0.39}, "agreement": "The slab's 3 methods with dispersion agree on the sign, and span 0.42 eV, or 120% of r²SCAN+rVV10's value."}], "states": [{"state": "the reaction's top", "energy_eV": 1.31, "lengths_Å": {"C170–H175": 1.75, "H175–Cu102": 1.55, "C170–Cu102": 2.07}, "height_of_its_Ru_above_the_undisturbed_layer's_highest_heavy_atom_Å": 0.4, "bonded_neighbours_Å": {"Cu102": "H175 1.55, C170 2.07, 9 Cu at 2.46 to 2.69", "C170": "C171 1.44, C174 1.45, Cu102 2.07, Ru169 2.32", "H175": "Cu102 1.55"}, "bader_charges_e": {"Cu102": 0.15, "C170": -0.28, "H175": -0.02}, "work_function_eV": 3.18, "dipole_e_Å": 1.45}, {"state": "the products on the surface", "energy_eV": 0.35, "lengths_Å": {"C170–H175": 2.78, "H175–Cu102": 1.73, "C170–Cu102": 2.01}, "height_of_its_Ru_above_the_undisturbed_layer's_highest_heavy_atom_Å": 0.1, "bonded_neighbours_Å": {"Cu102": "H175 1.73, C170 2.01, 9 Cu at 2.46 to 2.79", "C170": "C174 1.44, C171 1.45, Cu102 2.01, Ru169 2.30", "H175": "Cu97 1.67, Cu101 1.70, Cu102 1.73"}, "bader_charges_e": {"Cu102": 0.28, "C170": -0.36, "H175": -0.29}, "work_function_eV": 3.22, "dipole_e_Å": 1.41}], "positions_Å": {"the reaction's top": "Cu102 2.94 10.00 12.39; Ru169 3.15 9.64 16.62; C170 3.34 9.37 14.32; C171 2.86 8.18 14.98; C172 3.82 7.71 15.93; C173 4.90 8.64 15.93; C174 4.60 9.67 14.99; H175 2.00 10.23 13.60; H176 1.93 7.68 14.73; H177 3.73 6.83 16.55; H178 5.79 8.58 16.54; H179 5.24 10.50 14.75; C180 3.68 10.53 18.53; C181 2.80 9.43 18.74; C182 1.55 9.73 18.12; C183 1.66 11.02 17.52; C184 2.98 11.52 17.77; H185 4.70 10.61 18.87; H186 3.04 8.52 19.28; H187 0.68 9.10 18.11; H188 0.88 11.55 17.00; H189 3.36 12.47 17.46"}, "notes_on_the_results": {"doubts": ["Its saddle wasn't followed down to the reactants and the products.", "The search moved inhibitors by up to 2.5 Å across the face, and the energies include that. No barrier to those moves was calculated, so the layer may block more than this shows."]}}], "not_searched": ["No attack on the inhibitor was searched, since none of the usual sorts suits it and this precursor.", "The clean face's reaction RuCp₂ → Ru(C₅H₅)* + C₅H₅* wasn't searched here."], "rates": {"celsius": [150, 250, 350], "gas_pressure_Pa": 10, "log10_collisions_with_a_site_per_second": [4.2, 4.2, 4.1], "the_whole_molecule": {"vibrations": "estimated", "entropy_of_adsorption_J_per_mol_K_at_250_C_and_1_bar": -160, "desorption": {"log10_prefactor_per_second_at_250_C": 16.3, "arrhenius_activation_energy_eV_at_250_C": {"r²SCAN+rVV10": 0.49, "rev-vdW-DF2": 0.39, "optB88-vdW": 0.59}, "log10_rate_constant_per_second": {"r²SCAN+rVV10": [10.4, 11.6, 12.3], "rev-vdW-DF2": [11.6, 12.5, 13.1], "optB88-vdW": [9.3, 10.6, 11.5], "spread": [2.3, 1.9, 1.6]}}, "log10_share_of_sites_taken_if_it_did_not_react": {"r²SCAN+rVV10": [-6.2, -7.4, -8.2], "rev-vdW-DF2": [-7.4, -8.3, -9.0], "optB88-vdW": [-5.0, -6.5, -7.4], "spread": [2.4, 1.8, 1.6]}}, "reactions": [{"equation": "RuCp₂ → C₁₀H₉Ru* + H*, by C–H scission", "note": "By r²SCAN+rVV10 at 150 °C its H could return within a second, so its rate holds only if that H is carried off.", "vibrations": "estimated", "over_its_transition_state_from_the_bound_molecule": {"log10_prefactor_per_second_at_250_C": 11.4, "arrhenius_activation_energy_eV_at_250_C": {"r²SCAN+rVV10": 1.76, "rev-vdW-DF2": 1.94, "optB88-vdW": 1.98}, "log10_rate_constant_per_second": {"r²SCAN+rVV10": [-9.6, -5.6, -2.8], "rev-vdW-DF2": [-11.7, -7.3, -4.3], "optB88-vdW": [-12.2, -7.7, -4.6], "spread": [2.6, 2.1, 1.8]}}, "log10_reverse_rate_constant_per_second": {"r²SCAN+rVV10": [1.6, 3.7, 5.2], "rev-vdW-DF2": [3.2, 5.0, 6.3], "optB88-vdW": [3.1, 4.9, 6.2], "spread": [1.6, 1.3, 1.1]}, "log10_chance_that_a_colliding_molecule_reacts_before_it_leaves": {"r²SCAN+rVV10": [-20.0, -17.1, -15.1], "rev-vdW-DF2": [-23.3, -19.8, -17.4], "optB88-vdW": [-21.5, -18.3, -16.2], "spread": [3.3, 2.7, 2.3]}, "log10_rate_per_site_per_second": {"r²SCAN+rVV10": [-15.8, -12.9, -11.0], "rev-vdW-DF2": [-19.1, -15.6, -13.3], "optB88-vdW": [-17.3, -14.2, -12.0], "spread": [3.3, 2.7, 2.3]}}]}}, "on_the_layer_with_one_molecule_missing": {"the_layer_alone": {"room_above_the_roomiest_site_Å": 3.1, "work_function_eV": 3.39, "dipole_e_Å": 1.29}, "binding": {"value": {"quantity": "adsorption energy of the whole precursor, which is negative where it binds", "eV": {"r²SCAN+rVV10": -0.9, "optB88-vdW": -0.99, "rev-vdW-DF2": -0.74, "r²SCAN+rVV10 on a finer k-mesh": -0.91}, "agreement": "The slab's 3 methods with dispersion agree on the sign, and span 0.25 eV, or 28% of r²SCAN+rVV10's value."}, "held_by": "no bond or hydrogen bond, going by distances", "shortest_distances_Å": {"its H to the face's Cu": 2.72}, "height_of_its_Ru_above_the_undisturbed_layer's_highest_heavy_atom_Å": 1.1, "bader_charge_of_the_bound_molecule_e": -0.04}, "reactions": [{"sort": "scission of one of its C–H bonds", "equation": "RuCp₂ → C₁₀H₉Ru* + H*, by C–H scission", "outcome": "DFT converged a saddle.", "doubts": ["Some of these results are doubtful; see the notes after them."], "values": [{"quantity": "energy of the saddle, from the layer and the gas apart", "eV": {"r²SCAN+rVV10": 0.43, "optB88-vdW": 0.55, "rev-vdW-DF2": 0.7, "r²SCAN+rVV10 on a finer k-mesh": 0.45}, "agreement": "The slab's 3 methods with dispersion agree on the sign, and span 0.27 eV, or 63% of r²SCAN+rVV10's value."}, {"quantity": "barrier, from the bound precursor to the saddle", "eV": {"r²SCAN+rVV10": 1.33, "optB88-vdW": 1.54, "rev-vdW-DF2": 1.44, "r²SCAN+rVV10 on a finer k-mesh": 1.36}, "agreement": "The slab's 3 methods with dispersion span 0.21 eV, or 16% of r²SCAN+rVV10's value."}, {"quantity": "that top less the same reaction's on the clean face, each from its own reactants apart, in its own cell and at its own best site, which needn't be the same one", "eV": {"r²SCAN+rVV10": 0.21, "optB88-vdW": 0.14, "rev-vdW-DF2": 0.24}, "agreement": "The slab's 3 methods with dispersion agree on the sign, and span 0.10 eV, or 48% of r²SCAN+rVV10's value."}, {"quantity": "reaction energy with all the products on the surface, from the layer and the gas apart", "eV": {"r²SCAN+rVV10": -0.52, "optB88-vdW": -0.27, "rev-vdW-DF2": -0.09, "r²SCAN+rVV10 on a finer k-mesh": -0.49}, "agreement": "The slab's 3 methods with dispersion agree on the sign, and span 0.43 eV, or 83% of r²SCAN+rVV10's value."}], "states": [{"state": "the reaction's top", "energy_eV": 0.43, "lengths_Å": {"C155–H160": 1.73, "H160–Cu98": 1.69, "C155–Cu98": 2.02}, "height_of_its_Ru_above_the_undisturbed_layer's_highest_heavy_atom_Å": 0.4, "bonded_neighbours_Å": {"Cu98": "H160 1.69, C155 2.02, 9 Cu at 2.51 to 2.68", "C155": "C159 1.44, C156 1.44, Cu98 2.02, Ru154 2.26", "H160": "Cu98 1.69, Cu83 1.78, Cu103 1.82"}, "bader_charges_e": {"Cu98": 0.19, "C155": -0.28, "H160": -0.09}, "work_function_eV": 3.29, "dipole_e_Å": 1.36}, {"state": "the products on the surface", "energy_eV": -0.52, "lengths_Å": {"C155–H160": 3.58, "H160–Cu98": 3.97, "C155–Cu98": 2.09}, "height_of_its_Ru_above_the_undisturbed_layer's_highest_heavy_atom_Å": 0.1, "bonded_neighbours_Å": {"Cu98": "C155 2.09, 9 Cu at 2.45 to 2.59", "C155": "C159 1.46, C156 1.46, Cu83 2.05, Cu98 2.09, Ru154 2.24", "H160": "Cu86 1.70, Cu90 1.73, Cu103 1.74"}, "bader_charges_e": {"Cu98": 0.14, "C155": -0.4, "H160": -0.3}, "work_function_eV": 3.18, "dipole_e_Å": 1.45}], "positions_Å": {"the reaction's top": "Cu83 11.68 2.45 12.09; Cu98 9.49 1.24 12.37; Cu103 11.67 -0.03 12.13; Ru154 11.24 1.24 16.03; C155 9.70 1.15 14.38; C156 9.42 2.22 15.30; C157 9.19 1.67 16.60; C158 9.39 0.26 16.52; C159 9.76 -0.05 15.17; H160 10.96 1.26 13.20; H161 9.31 3.26 15.03; H162 8.91 2.22 17.49; H163 9.30 -0.45 17.34; H164 9.97 -1.04 14.78; C165 12.91 2.50 16.67; C166 13.27 1.83 15.46; C167 13.23 0.42 15.70; C168 12.85 0.22 17.07; C169 12.65 1.51 17.67; H170 12.85 3.57 16.82; H171 13.53 2.30 14.52; H172 13.41 -0.34 14.97; H173 12.73 -0.73 17.56; H174 12.36 1.69 18.69"}, "notes_on_the_results": {"doubts": ["Its saddle wasn't followed down to the reactants and the products.", "The search moved inhibitors by up to 2.5 Å across the face, and the energies include that. No barrier to those moves was calculated, so the layer may block more than this shows."]}}], "not_searched": ["No attack on the inhibitor was searched, since none of the usual sorts suits it and this precursor.", "The clean face's reaction RuCp₂ → Ru(C₅H₅)* + C₅H₅* wasn't searched here."], "rates": {"celsius": [150, 250, 350], "gas_pressure_Pa": 10, "log10_collisions_with_a_site_per_second": [4.2, 4.2, 4.1], "the_whole_molecule": {"vibrations": "estimated", "entropy_of_adsorption_J_per_mol_K_at_250_C_and_1_bar": -160, "desorption": {"log10_prefactor_per_second_at_250_C": 16.3, "arrhenius_activation_energy_eV_at_250_C": {"r²SCAN+rVV10": 0.78, "rev-vdW-DF2": 0.62, "optB88-vdW": 0.88}, "log10_rate_constant_per_second": {"r²SCAN+rVV10": [6.9, 8.8, 9.9], "rev-vdW-DF2": [8.8, 10.3, 11.2], "optB88-vdW": [5.8, 7.8, 9.2], "spread": [3.0, 2.5, 2.0]}}, "log10_share_of_sites_taken_if_it_did_not_react": {"r²SCAN+rVV10": [-2.7, -4.6, -5.8], "rev-vdW-DF2": [-4.6, -6.1, -7.1], "optB88-vdW": [-1.6, -3.6, -5.0], "spread": [3.0, 2.5, 2.1]}}, "reactions": [{"equation": "RuCp₂ → C₁₀H₉Ru* + H*, by C–H scission", "note": "By r²SCAN+rVV10 at 150 °C its H could return within a second, so its rate holds only if that H is carried off.", "vibrations": "estimated", "over_its_transition_state_from_the_bound_molecule": {"log10_prefactor_per_second_at_250_C": 11.8, "arrhenius_activation_energy_eV_at_250_C": {"r²SCAN+rVV10": 1.17, "rev-vdW-DF2": 1.28, "optB88-vdW": 1.38}, "log10_rate_constant_per_second": {"r²SCAN+rVV10": [-2.2, 0.5, 2.3], "rev-vdW-DF2": [-3.5, -0.6, 1.4], "optB88-vdW": [-4.7, -1.5, 0.6], "spread": [2.5, 2.0, 1.7]}}, "log10_reverse_rate_constant_per_second": {"r²SCAN+rVV10": [1.7, 3.8, 5.2], "rev-vdW-DF2": [3.6, 5.3, 6.5], "optB88-vdW": [3.3, 5.1, 6.3], "spread": [1.9, 1.5, 1.3]}, "log10_chance_that_a_colliding_molecule_reacts_before_it_leaves": {"r²SCAN+rVV10": [-9.1, -8.3, -7.7], "rev-vdW-DF2": [-12.3, -10.9, -9.8], "optB88-vdW": [-10.5, -9.4, -8.6], "spread": [3.2, 2.6, 2.1]}, "log10_rate_per_site_per_second": {"r²SCAN+rVV10": [-4.9, -4.1, -3.5], "rev-vdW-DF2": [-8.1, -6.7, -5.7], "optB88-vdW": [-6.2, -5.2, -4.4], "spread": [3.2, 2.6, 2.2]}}]}}, "run_times": ["annealing of the layer with the learned potential PET-MAD and D3(BJ), 2 runs (153 to 168 atoms): 772 to 886 s each on 16 vCPUs (AMD EPYC).", "search for the precursor's poses on the layer with the learned potential PET-MAD and D3(BJ), 2 runs (174 to 189 atoms): 660 to 1,194 s each on 16 vCPUs (AMD EPYC, Intel Xeon).", "search for the precursor's reaction in the layer with the learned potential PET-MAD and D3(BJ), 2 runs (174 to 189 atoms): 1,722 to 3,175 s each on 16 vCPUs (Intel Xeon).", "r²SCAN+rVV10 relaxation of a molecule in the DFT code, with the learned potential PET-MAD choosing the steps (21 atoms): 41 s on 8 vCPUs (AMD EPYC).", "r²SCAN+rVV10 single point of a molecule in the DFT code, with a search for lower electronic states, 2 runs (21 atoms): 45 to 65 s each on 8 vCPUs (AMD EPYC).", "r²SCAN+rVV10 relaxation, with the learned potential PET-MAD choosing the steps, 14 runs (153 to 189 atoms): 79 to 2,295 s each on 16 vCPUs (AMD EPYC, Intel Xeon).", "anneals by molecular dynamics, and relaxations with a learned potential, and not DFT, 6 runs (174 to 189 atoms): 160 to 239 s each on one shared H100.", "r²SCAN+rVV10 single point, with a search for lower electronic states, 8 runs (153 to 189 atoms): 1,124 to 3,872 s each on 16 vCPUs (AMD EPYC, Intel Xeon).", "r²SCAN+rVV10 search for a saddle in the DFT code, with the learned potential PET-MAD choosing the steps, 4 runs (174 to 189 atoms): 423 to 1,238 s each on 16 vCPUs (AMD EPYC, Intel Xeon).", "rev-vdW-DF2 single point, with a search for lower electronic states, 8 runs (153 to 189 atoms): 595 to 1,837 s each on 16 vCPUs (AMD EPYC, Intel Xeon).", "optB88-vdW single point, with a search for lower electronic states, 8 runs (153 to 189 atoms): 645 to 2,254 s each on 16 vCPUs (AMD EPYC, Intel Xeon).", "r²SCAN+rVV10 single point, with a search for lower electronic states, 4 runs (168 to 189 atoms): 1,632 to 2,400 s each on 60 vCPUs (Intel Xeon).", "rev-vdW-DF2 single point of a molecule in the DFT code, with a search for lower electronic states (21 atoms): 24 s on 8 vCPUs (AMD EPYC).", "optB88-vdW single point of a molecule in the DFT code, with a search for lower electronic states (21 atoms): 22 s on 8 vCPUs (AMD EPYC).", "r²SCAN+rVV10 single point, with a search for lower electronic states, 4 runs (153 to 174 atoms): 884 to 2,745 s each on 32 vCPUs (AMD EPYC, Intel Xeon)."]}